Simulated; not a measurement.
{"formula": "Sc2Zr2O7", "space_group": "C2/m", "property": "quasiparticle band gap", "method": {"name": "G₀W₀ from r²SCAN, without phonons or spin–orbit coupling, but for the values that name the coupling", "program": "dft", "known_error": "In our tests on 47 oxides of early transition metals, G₀W₀ from r²SCAN was nearly always too wide: by 0.3 eV on average against ten band gaps, and by 1.2 against 37 edges of absorption. With Ti, V or Cr that is probably partly because our basis is incomplete."}, "notes": ["For the gap with spin–orbit coupling, each band edge is moved as the coupling moves it in r²SCAN.", "Excitons absorb light below this gap: by some tens of meV in a covalent semiconductor, by up to several tenths of an eV in an oxide, and by 1 to 4 eV where molecular ions or separate groups, such as NO₂⁻ or VO₄³⁻, hold them.", "The DFT code gives the quasiparticle levels, and our own scripts extrapolate them in plane waves and k-points and interpolate them onto a denser mesh of k-points.", "Coordinates of k are in the reciprocal axes of the conventional cell."], "caution": "Some of these results are doubtful; see the notes after them.", "structure": {"cell": {"a": 6.707, "b": 8.922, "c": 5.479, "beta": 100.57}, "sites": [["Sc", "4g", 0, 0.3113, 0], ["Zr", "4i", 0.2578, 0, 0.3969], ["O", "2c", 0, 0, 0.5], ["O", "4i", 0.4442, 0, 0.7438], ["O", "8j", 0.2284, 0.1846, 0.1953]], "relaxed_in": "r²SCAN", "starting_structure": "a calculated one from the Alexandria database"}, "values": {"band_gap_eV": 6.57, "gap_type": "indirect, but nearly direct", "valence_top_at": "near k = (0.33, 0, −0.05)", "conduction_bottom_at": "Γ", "least_direct_gap_eV": 6.59, "least_direct_gap_at": "Γ", "numerical_error_eV": 0.09, "quasiparticle_weight_at_valence_top": 0.76, "quasiparticle_weight_at_conduction_bottom": 0.82, "gap_between_the_same_states_in_r²SCAN_eV": 4.87, "gap_between_the_same_states_with_bare_exchange_eV": 14.8, "band_gap_with_spin_orbit_eV": 6.57, "least_direct_gap_with_spin_orbit_eV": 6.59}, "ground_state": {"method": "r²SCAN", "program": "dft", "energy_above_hull_meV_per_atom": 178, "band_gap_eV": 4.87, "magnetic_order": "none"}, "notes_on_the_results": {"notes": ["Other k-points, in another valley or along a flat band, lie so near an edge in energy that whether the gap is direct is too close to tell. Taken at face value, the valence band is 0.02 eV lower at Γ than at a point near k = (0.33, 0, −0.05).", "In r²SCAN the valence-band top is at the zone-boundary point k = (0, 1, 0.5), where G₀W₀'s band is too near its own top to tell which is higher.", "On 36 k-points, with the screening and the empty bands cut off at 100 eV, G₀W₀'s gap is an unconverged 6.15 eV. Extrapolating the mesh, from 24 and 36 points, changes that by −0.01 eV. Extrapolating the basis, by runs with harder PAW files and cutoffs of up to 260 eV on a coarser mesh, and by a remainder that is fitted to higher cutoffs in small cells, changes it by +0.43 eV. An edge lies between the mesh's points, where the correction is interpolated. The numerical error is about ±0.09 eV, mostly from the basis.", "Spin–orbit coupling changes r²SCAN's gap by under 0.02 eV."]}, "run_times": {"this_property": ["G₀W₀@r²SCAN quasiparticle energies with their ground state, 6 runs (11 atoms): from 10 s (3 k-points, 410 bands, 100 eV screening cutoff) to 83 s (3 k-points, 1,578 bands, 260 eV screening cutoff) on 4 vCPUs (Intel Xeon), summing to 5.0 min.", "r²SCAN single point with band energies (11 atoms, 64 k-points, bands at 18 k-points): 10 s on 4 vCPUs (Intel Xeon).", "r²SCAN+SOC single point with band energies (11 atoms, 64 k-points, with a search for the band edges over many further k-points): 10 s on 16 vCPUs (Intel Xeon).", "Together these used 23 vCPU-minutes."]}}